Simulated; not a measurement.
{"material": "amorphous SiO₂/largely crystalline HfO₂ with an oxide layer of 50% Ge and 50% Y", "family": "dipole layers between amorphous silica and largely crystalline hafnia", "design": {"dopant": "Y", "codopant": "Ge", "share": 50}, "added_cations_1e14_per_cm2": {"Ge": 3.63, "Y": 3.63}, "method": "Learned potentials made this structure. NEP89 quenched the two films, and PET-MAD relaxed them, and then, with every mass set to 25 u, melted the middle of the stack at 5000 K, held it at 3200 K for 4.5 ps, cooled it to 1400 K in 9 ps and then to 100 K, and relaxed it. r²SCAN at 500 eV (PAW, Γ point, dipole correction) then relaxed it for up to 12 steps, towards 0.12 eV/Å. Atoms tagged 0 stayed where the potentials put them, and those tagged 2 moved as one body. The undoped stacks' and crystalline oxides' values were calculated beforehand in the DFT code, with the same PAW files. A threshold shift is the vacuum step of a blank, which is the same stack with a layer of HfO₂, less this stack's.", "check_against_measurements": "This method missed its check: for six elements, differences between mean shifts were 0.32 V off, where 0.25 was allowed and predicting no change gives 0.44. That supports a large change's direction, and not its size. The other quantities are unchecked. No measured shift was compared for Ge. Measured with Y alone, in other stacks: −0.14 V for 0.1 nm of its oxide, and −0.22 V for 0.7 nm (Zheng et al., IEEE Transactions on Electron Devices, 2022).", "limits": "There is no silicon channel, gate metal or fixed charge, and the layer was put at the interface by hand. The potentials have no explicit long-range electrostatics. PET-MAD's energies favour large dipoles more than r²SCAN's do, so it probably exaggerates differences between layers. The slab's free faces can set its gap. The melt's height is fixed by an assumed volume for each oxide, which the added thickness mostly repeats.", "note": "This is one small glass. Its step scatters from glass to glass by 0.6 to 1.2 V, depending on the layer, so only the mean of many is a prediction. A state's shares are as the DFT code divides it among the atoms, and another division would give other shares.", "zero_of_the_shifts": "The blank only adds HfO₂ to HfO₂, which should shift nothing, yet its vacuum step lies 0.26 ± 0.05 V from that of the stack with no layer, for an unknown cause. So the zero of these shifts is unsure by about that much, and those from the blank were mostly more negative than the measured ones. This layer's mean shift is negative from the blank and positive from the stack with no layer, so the calculation doesn't show which way it moves a threshold.", "threshold_shift_of_all_cells_V": {"mean": -0.162, "standard_error": 0.073, "cells": 127, "mean_from_the_stack_with_no_layer": 0.098}, "r2SCAN": {"vacuum_step_hafnia_less_silica_eV": -0.582, "slab_gap_eV": 4.306, "highest_filled_state_shares": {"O": 0.95, "Si": 0.0, "Hf": 0.05, "Y": 0.0, "Ge": 0.0}, "lowest_empty_state_shares": {"O": 0.58, "Si": 0.04, "Hf": 0.18, "Y": 0.03, "Ge": 0.16}, "threshold_shift_V": -0.334, "largest_force_left_eV_per_angstrom": 0.268, "dopants": {"Ge": {"effective_coordination_number": 4.08, "oxygen_bond_angstrom": 1.774, "share_of_its_oxygens_on_Si": 0.41, "share_of_its_oxygens_on_Hf": 0.53}, "Y": {"effective_coordination_number": 5.13, "oxygen_bond_angstrom": 2.266, "share_of_its_oxygens_on_Si": 0.28, "share_of_its_oxygens_on_Hf": 0.61}}, "Si_O_Si_bridges": 45, "oxygens_on_one_Si": 8, "O_O_bonds": 0}, "structure_from_the_learned_potentials": {"cell_angstrom": [10.5, 10.5, 30.0], "elements": "O O O O O O O O O O Si O O Si O Si O Si Si Si O O Si O Si Si O O O O O O O O O Si Si Si Si O O O O Si Si Si Si O O O O O O Si O Si Si Si O Si Si O O O Si O O O O O O O O O Hf O O Hf O O O O Hf Hf O Hf Hf O O O O O O O Hf Hf Hf O O O Hf O O O O Hf O O O O O Hf Hf O O O O Hf O O O Hf Hf O O Hf Hf O O O Hf O Hf O O Hf Hf O Hf O Hf O O O O O O O O Y O Y Ge Ge Y O Y O O O O O Ge O O Ge", "tags": "1111110101100110011011001100011111101000000011001010110101000101010000002122121222221111211211111221122111122212122222112121221122222111112122111111111111111111111111", "positions_angstrom": [[8.738, 6.706, 11.306], [4.414, 4.505, 13.135], [8.27, 9.086, 10.078], [0.613, 2.705, 14.952], [3.164, 6.7, 13.193], [8.302, 0.006, 18.856], [4.453, 9.65, 7.198], [8.101, 2.748, 15.338], [8.537, 1.467, 6.749], [10.259, 4.451, 11.048], [3.782, 7.3, 14.564], [7.376, 3.233, 5.436], [0.946, 4.693, 7.438], [4.31, 2.96, 13.591], [5.69, 0.078, 11.014], [6.876, 3.673, 9.36], [5.668, 2.308, 6.961], [5.961, 0.818, 12.441], [1.213, 3.59, 10.887], [7.638, 4.477, 6.477], [7.612, 4.58, 10.461], [6.977, 2.107, 9.818], [7.037, 1.801, 6.222], [3.736, 7.984, 9.257], [1.26, 2.012, 13.549], [9.628, 9.995, 9.907], [4.227, 7.091, 6.85], [0.634, 2.072, 7.03], [2.06, 8.692, 7.332], [8.905, 0.047, 14.389], [2.798, 2.578, 13.82], [4.339, 6.044, 10.964], [7.548, 1.074, 12.422], [9.836, 10.452, 11.468], [0.781, 8.446, 13.329], [10.15, 5.696, 7.462], [1.432, 9.388, 14.43], [1.544, 3.213, 7.768], [5.978, 0.838, 9.609], [6.539, 0.26, 5.845], [0.088, 8.867, 9.164], [5.784, 6.479, 8.827], [7.687, 3.846, 7.975], [4.573, 2.698, 8.087], [7.695, 8.116, 11.246], [4.961, 7.16, 10.022], [0.469, 8.68, 7.582], [9.09, 5.178, 6.337], [6.135, 7.844, 10.909], [5.279, 3.87, 9.002], [1.543, 0.392, 13.868], [10.352, 9.984, 6.806], [1.295, 2.368, 11.897], [9.028, 0.535, 12.78], [9.738, 0.863, 8.936], [3.504, 5.458, 12.194], [5.798, 6.813, 7.22], [9.044, 5.338, 10.415], [4.536, 1.378, 9.043], [9.944, 0.983, 7.336], [3.575, 8.362, 7.668], [5.317, 7.704, 14.663], [6.461, 5.6, 6.391], [5.097, 2.566, 14.981], [6.073, 9.755, 7.061], [5.078, 2.163, 12.398], [9.519, 5.755, 8.955], [6.605, 8.215, 6.909], [3.15, 3.108, 7.427], [6.627, 10.364, 8.477], [1.504, 2.949, 9.355], [10.481, 7.232, 7.065], [4.651, 1.371, 22.746], [0.756, 6.937, 17.118], [1.149, 8.092, 24.136], [1.146, 9.346, 22.553], [5.355, 7.438, 17.568], [6.397, 5.508, 23.035], [5.053, 7.591, 20.395], [1.151, 6.62, 22.748], [6.397, 4.133, 24.506], [8.145, 9.348, 22.553], [9.898, 5.509, 23.036], [4.65, 2.84, 24.137], [0.8, 5.183, 18.768], [1.172, 4.181, 20.413], [9.78, 1.336, 18.75], [9.795, 5.364, 20.868], [8.148, 6.623, 22.746], [7.994, 5.237, 18.775], [2.917, 0.087, 21.011], [1.152, 4.095, 22.556], [2.945, 5.122, 20.93], [6.431, 10.262, 20.776], [1.016, 4.951, 16.412], [1.265, 9.647, 20.294], [2.864, 1.92, 18.0], [2.9, 1.693, 24.563], [2.898, 4.134, 24.514], [2.696, 8.632, 19.305], [8.074, 3.876, 20.345], [9.894, 1.694, 24.563], [2.9, 6.944, 24.564], [6.342, 5.218, 20.866], [6.351, 2.752, 20.456], [6.274, 6.582, 19.368], [2.636, 2.836, 19.877], [6.398, 9.384, 24.511], [8.149, 1.376, 22.737], [4.648, 6.623, 22.744], [4.672, 10.224, 18.648], [9.896, 0.258, 23.036], [4.524, 3.835, 20.209], [6.397, 6.942, 24.563], [9.898, 6.944, 24.562], [4.654, 9.347, 22.551], [4.646, 4.096, 22.555], [2.898, 0.258, 23.036], [6.343, 0.122, 16.358], [0.634, 9.376, 15.88], [1.147, 1.371, 22.753], [4.48, 9.408, 20.45], [4.65, 8.092, 24.135], [8.015, 2.659, 18.41], [2.899, 9.385, 24.505], [8.148, 2.842, 24.132], [7.869, 3.974, 16.863], [4.689, 2.524, 18.466], [8.148, 4.1, 22.55], [6.403, 1.691, 24.56], [8.148, 8.093, 24.137], [9.897, 4.136, 24.507], [6.401, 0.256, 23.035], [1.25, 0.605, 18.785], [9.959, 2.873, 20.102], [9.779, 6.563, 18.994], [8.386, 9.328, 20.457], [10.347, 8.2, 20.053], [1.148, 2.844, 24.14], [3.564, 0.594, 16.373], [2.899, 5.506, 23.04], [9.893, 9.385, 24.508], [9.956, 0.148, 20.859], [9.024, 7.58, 15.014], [2.244, 4.742, 11.454], [7.86, 8.672, 12.73], [9.592, 4.772, 16.658], [4.786, 5.161, 18.603], [0.856, 5.59, 14.582], [7.157, 8.946, 14.814], [2.221, 3.445, 17.072], [6.358, 1.117, 18.819], [4.92, 5.837, 16.927], [10.089, 8.021, 16.358], [10.148, 6.738, 13.352], [6.269, 5.023, 16.255], [3.55, 8.921, 17.347], [5.524, 0.028, 13.831], [7.912, 7.51, 19.952], [8.958, 7.987, 17.661], [2.89, 8.656, 14.94], [9.902, 1.842, 13.225], [9.543, 1.778, 15.15], [9.891, 1.338, 16.822], [3.505, 6.232, 15.899], [5.074, 0.873, 15.461]]}, "structure_after_r2SCAN": {"cell_angstrom": [10.5, 10.5, 30.0], "elements": "O O O O O O O O O O Si O O Si O Si O Si Si Si O O Si O Si Si O O O O O O O O O Si Si Si Si O O O O Si Si Si Si O O O O O O Si O Si Si Si O Si Si O O O Si O O O O O O O O O Hf O O Hf O O O O Hf Hf O Hf Hf O O O O O O O Hf Hf Hf O O O Hf O O O O Hf O O O O O Hf Hf O O O O Hf O O O Hf Hf O O Hf Hf O O O Hf O Hf O O Hf Hf O Hf O Hf O O O O O O O O Y O Y Ge Ge Y O Y O O O O O Ge O O Ge", "tags": "1111110101100110011011001100011111101000000011001010110101000101010000002122121222221111211211111221122111122212122222112121221122222111112122111111111111111111111111", "positions_angstrom": [[8.702, 6.78, 11.272], [4.424, 4.428, 13.059], [8.217, 9.044, 9.918], [0.429, 2.784, 14.705], [3.22, 6.693, 12.938], [8.275, -0.15, 18.463], [4.453, 9.65, 7.198], [7.961, 2.435, 15.174], [8.537, 1.467, 6.749], [10.259, 4.586, 11.065], [3.946, 7.306, 14.247], [7.376, 3.233, 5.436], [0.946, 4.693, 7.438], [4.252, 2.873, 13.499], [5.717, 0.018, 10.965], [6.876, 3.673, 9.36], [5.668, 2.308, 6.961], [5.962, 0.75, 12.403], [1.15, 3.6, 10.856], [7.638, 4.477, 6.477], [7.598, 4.596, 10.457], [6.977, 2.11, 9.816], [7.037, 1.801, 6.222], [3.736, 7.984, 9.257], [1.177, 1.936, 13.444], [9.59, 9.968, 9.863], [4.227, 7.091, 6.85], [0.634, 2.072, 7.03], [2.06, 8.692, 7.332], [8.726, -0.236, 14.474], [2.7, 2.622, 13.616], [4.377, 5.886, 10.815], [7.544, 1.022, 12.455], [9.787, 10.306, 11.41], [1.032, 8.454, 12.96], [10.15, 5.696, 7.462], [1.629, 9.338, 14.128], [1.544, 3.213, 7.768], [5.978, 0.838, 9.609], [6.539, 0.26, 5.845], [0.088, 8.867, 9.164], [5.784, 6.479, 8.827], [7.687, 3.846, 7.975], [4.573, 2.698, 8.087], [7.684, 8.17, 11.173], [4.956, 7.14, 10.022], [0.469, 8.68, 7.582], [9.09, 5.178, 6.337], [6.116, 7.806, 10.955], [5.279, 3.87, 9.002], [1.714, 0.392, 13.769], [10.352, 9.984, 6.806], [1.039, 2.375, 11.834], [8.833, 0.049, 12.776], [9.738, 0.863, 8.936], [3.558, 5.36, 12.077], [5.798, 6.813, 7.22], [8.991, 5.404, 10.412], [4.536, 1.378, 9.043], [9.944, 0.983, 7.336], [3.575, 8.362, 7.668], [5.51, 7.544, 14.276], [6.461, 5.6, 6.391], [5.005, 2.427, 14.888], [6.073, 9.755, 7.061], [5.046, 2.081, 12.316], [9.519, 5.755, 8.955], [6.605, 8.215, 6.909], [3.15, 3.108, 7.427], [6.627, 10.364, 8.477], [1.504, 2.949, 9.355], [10.481, 7.232, 7.065], [4.604, 1.232, 22.335], [0.593, 6.669, 16.81], [1.102, 7.953, 23.724], [1.1, 9.207, 22.141], [5.49, 7.399, 17.171], [6.351, 5.368, 22.624], [5.101, 7.488, 20.022], [1.104, 6.482, 22.337], [6.35, 3.994, 24.094], [8.098, 9.209, 22.142], [9.852, 5.37, 22.624], [4.604, 2.701, 23.726], [0.601, 4.824, 18.275], [1.134, 4.048, 20.008], [9.765, 1.179, 18.5], [9.773, 5.268, 20.426], [8.102, 6.484, 22.334], [7.932, 5.08, 18.358], [2.862, -0.072, 20.62], [1.105, 3.956, 22.144], [2.887, 5.027, 20.496], [6.396, 10.126, 20.366], [0.863, 4.529, 16.038], [1.236, 9.436, 19.906], [2.875, 1.692, 17.74], [2.854, 1.554, 24.152], [2.852, 3.995, 24.103], [2.7, 8.414, 18.972], [8.051, 3.731, 19.963], [9.847, 1.555, 24.152], [2.854, 6.805, 24.152], [6.314, 5.09, 20.469], [6.328, 2.631, 20.097], [6.259, 6.45, 18.981], [2.621, 2.693, 19.57], [6.351, 9.245, 24.1], [8.102, 1.237, 22.326], [4.602, 6.484, 22.333], [4.49, 10.229, 18.331], [9.85, 0.119, 22.625], [4.496, 3.722, 19.82], [6.351, 6.803, 24.151], [9.852, 6.805, 24.15], [4.608, 9.208, 22.139], [4.599, 3.956, 22.143], [2.852, 0.119, 22.624], [6.252, -0.061, 16.231], [0.857, 9.086, 15.577], [1.101, 1.232, 22.341], [4.44, 9.276, 20.072], [4.604, 7.953, 23.724], [8.045, 2.514, 18.104], [2.852, 9.246, 24.093], [8.102, 2.703, 23.72], [7.753, 3.832, 16.526], [4.684, 2.444, 18.124], [8.102, 3.961, 22.138], [6.356, 1.552, 24.149], [8.101, 7.954, 23.725], [9.85, 3.997, 24.096], [6.354, 0.116, 22.624], [1.238, 0.422, 18.485], [9.931, 2.704, 19.857], [9.696, 6.398, 18.463], [8.338, 9.176, 20.044], [10.29, 8.071, 19.463], [1.102, 2.705, 23.728], [3.489, 0.414, 16.083], [2.853, 5.367, 22.629], [9.847, 9.246, 24.097], [9.913, -0.032, 20.46], [9.3, 7.349, 14.347], [2.21, 4.719, 11.415], [7.91, 8.975, 12.566], [9.394, 4.671, 16.127], [4.76, 5.096, 18.186], [1.152, 5.49, 14.372], [7.294, 8.625, 15.03], [2.21, 3.175, 16.762], [6.326, 0.985, 18.46], [4.957, 5.802, 16.543], [10.163, 7.772, 15.813], [10.711, 6.535, 12.897], [6.236, 4.934, 15.824], [3.493, 8.787, 17.004], [5.444, -0.107, 13.699], [7.927, 7.397, 19.386], [8.765, 7.855, 16.88], [3.139, 8.705, 14.565], [9.932, 1.297, 13.273], [9.439, 1.537, 14.999], [10.05, 1.194, 16.581], [3.567, 6.373, 15.618], [5.032, 0.696, 15.257]]}, "run_times": ["melt and quench of 2 cells with the learned potential PET-MAD, 64 runs (166 atoms): 2,985 to 5,822 s each on 4 vCPUs (AMD EPYC, Intel Xeon).", "r²SCAN relaxation, 128 runs (166 atoms): 103 to 894 s each on 16 vCPUs (AMD EPYC, Intel Xeon).", "HSE06 single point, 4 runs (166 atoms): 470 to 863 s each on 16 vCPUs (AMD EPYC, Intel Xeon)."]}